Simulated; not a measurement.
{"formula": "LaFeN3", "space_group": "P-1", "property": "vacancy", "of": {"defect": "La vacancy", "charge": 0}, "method": {"name": "r²SCAN supercell, relaxed in a fixed cell", "program": "dft", "known_error": "In 25 pure metals the vacancy's energy was 0.3 eV from the measured one on average and up to 1.1 eV off; no alloy or metallic compound was checked, and of magnetic compounds only two oxides, whose O vacancies were 0.3 and 0.9 eV too high."}, "notes": ["It is in an antiferromagnetic supercell of 80 atoms that repeats every 9.6 Å.", "In the compound the chemical potential of La is at most its element's, and wherever it is lower, the vacancy costs less by as much.", "The remaining notes are on the crystal's structure and ground state.", "r²SCAN can give a metal moments that are too large, or that the real one lacks, and can choose the wrong order."], "caution": "The crystal's structure or ground state is in some doubt; see the notes after the results.", "values": {"formation_energy_with_its_atom_put_in_its_element_eV": 5.4, "the_same_with_no_atom_moved_eV": 6.51, "element_as": "double hcp La (space group P6_3/mmc)", "change_of_net_moment_muB": 3.1}, "structure": {"cell": {"a": 4.065, "b": 5.432, "c": 6.404, "alpha": 72.73, "beta": 82.2, "gamma": 79.83}, "sites": [["La", "2i", 0.2243, 0.1717, 0.2332], ["Fe", "2i", 0.3606, 0.3914, 0.6682], ["N", "2i", 0.0026, 0.2925, 0.8445], ["N", "2i", 0.3, 0.7291, 0.0871], ["N", "2i", 0.3612, 0.7465, 0.5422]], "relaxed_in": "r²SCAN", "starting_structure": "a guess, made by putting other elements into another crystal's structure, and relaxing or resizing it with learned potentials"}, "ground_state": {"method": "r²SCAN", "program": "dft", "energy_above_hull_meV_per_atom": 150, "magnetic_order": "antiferromagnetic"}, "notes_on_the_results": {"notes": ["Relaxing moves the nearest atoms: 10 N by between 0.21 Å inwards and 0.26 Å outwards.", "A learned potential (PET-OMat) gave DFT its first guess, and found no other low minimum by pushing the atoms around this vacancy.", "The remaining notes are on the crystal's structure and ground state.", "The crystal's relaxation began in space group C2/m with 10 atoms in the primitive cell, and didn't keep that symmetry.", "The pattern of the opposed spins is in doubt, since the order that was lowest in rougher runs seems to lack a change of structure by which the ground state gained.", "Against the structure on which the magnetic orders were first compared, the lowest one's relaxation strains the crystal by up to 13.3% and shifts atoms by up to 0.45 Å.", "The ground state's bands, in r²SCAN, touch or overlap only slightly, and that functional can close a real gap."]}, "run_times": {"this_property": ["The learned potential PET-OMat, relaxations of a supercell with a vacancy (79 atoms, 1 defect position): 84 s on 16 vCPUs (Intel Xeon).", "r²SCAN relaxation in a fixed cell, 2 runs (18 k-points, spin-polarised): 2.3 min (80 atoms, 6 steps) and 7.6 min (79 atoms, 10 steps) on 16 vCPUs.", "r²SCAN single point, 3 runs (spin-polarised): from 7 s (20 atoms, 72 k-points) to 99 s (79 atoms, 18 k-points) on 16 vCPUs (AMD EPYC), summing to 2.6 min.", "r²SCAN single point (79 atoms, 144 k-points, spin-polarised): 12 min on 32 vCPUs (Intel Xeon).", "Together these used 10 vCPU-hours.", "Its runs, timed or not, include those on the perfect crystal, but not any shared ones behind its element's energy."]}}